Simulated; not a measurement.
{"formula": "SrSe2", "space_group": "I4/mcm", "property": "large polarons", "method": {"name": "r²SCAN+rVV10, by Fröhlich's model and Feynman's solution of it, from the band masses, the Born charges and the vibrations at Γ, with the response to a field in r²SCAN", "program": "dft", "known_error": "In our tests on six simple semiconductors and halides, the electrons' coupling lay within 20% of the value that follows from measurements in five (listed by Devreese, arXiv:cond-mat/0004497) and was half of it in CuCl (whose measured phonon we took from memory), and holes, edges of d or f bands and compounds of Pb, Bi or Po weren't tested."}, "notes": ["Spin–orbit coupling is left out. Where an edge is made of the levels of Se, other than s levels, it can change that carrier's mass severalfold, and the other values change with the mass.", "Masses are in electron masses, at the polar phonons' energy from each band edge, and α is the Fröhlich coupling. The model leaves out short-range forces, which can trap a carrier whatever its α.", "Here k is in the reciprocal vectors of the cell that is given."], "caution": "Some of these results are doubtful; see the notes after them.", "values": {"electron_frohlich_coupling": 1.26, "electron_polaron_binding_meV": 28, "electron_polaron_mass_m_e": 0.57, "hole_frohlich_coupling": 1.23, "hole_polaron_binding_meV": 27, "hole_polaron_mass_m_e": 0.58, "mean_longitudinal_polar_phonon_meV": 22}, "structure": {"cell": {"a": 6.425, "c": 7.945}, "sites": [["Sr", "4a", 0, 0, 0.25], ["Se", "8h", 0.1321, 0.6321, 0]], "relaxed_in": "r²SCAN+rVV10", "starting_structure": "a calculated one from the Alexandria database"}, "ground_state": {"method": "r²SCAN+rVV10", "program": "dft", "energy_above_hull_meV_per_atom": 6, "magnetic_order": "none"}, "notes_on_the_results": {"notes": ["ε∞ is 6.16 and ε₀ is 10.1, and 1/ε∞ − 1/ε₀, as a mean over directions, is 0.0647. The longitudinal polar modes that screen most lie at about 22 meV.", "Electrons, at a point near k = (0.26, 0.26, 0): the conductivity mass is 0.42, and α uses ⟨√m⟩² = 0.56. Summed over the polar modes, α is 1.26, and with a mean phonon of 22 meV the length √(ħ/2mω) is 17.7 Å. The polaron is bound by 27.7 meV, and its mass is 0.57. With the band's anisotropy, the coupling is taken to add to the polaron's mass as α = 1.64 would in a round band. By direction and band, the masses run from about 0.18 to 1.4 or more, so one mass stands for them only roughly.", "Holes, at the zone-boundary point k = (0, 0, 1): the conductivity mass is 0.45, and α uses ⟨√m⟩² = 0.52. Summed over the polar modes, α is 1.23, and with a mean phonon of 22 meV the length √(ħ/2mω) is 18.4 Å. The polaron is bound by 27.1 meV, and its mass is 0.58. With the band's anisotropy, the coupling is taken to add to the polaron's mass as α = 1.37 would in a round band. By direction and band, the masses run from about 0.33 to 1.9 or more, so one mass stands for them only roughly.", "With so narrow a calculated gap, ε∞ and a light band's mass can be far off, and the polarons' values with them.", "The remaining notes are on the crystal's structure and ground state.", "Learned potentials relaxed some other structures of this formula and put them higher, and DFT didn't calculate them, so one may still be lower.", "At its size, the gap in r²SCAN+rVV10 is typically 20 to 40% too narrow, by our tests, and can be under half the real one."]}, "run_times": {"this_property": ["r²SCAN+rVV10 finite-difference Γ-point phonons with their ground state (6 atoms, 5×5×5 k-mesh): 13 s on 16 vCPUs (AMD EPYC).", "r²SCAN DFPT permittivity and Born charges with their ground state (6 atoms, 5×5×5 k-mesh, further k-points of its own for the field's response): 46 s on 4 vCPUs (Intel Xeon).", "r²SCAN+rVV10 single point with band energies, 3 runs (6 atoms, 75 k-points): from 8 s (bands at 1 k-point) to 21 s (bands at 92 k-points) on 4 vCPUs (Intel Xeon), summing to 45 s.", "Together these used 9.5 vCPU-minutes."]}}